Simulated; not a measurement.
{"formula": "NiPd4Au3", "space_group": "I4/mmm", "property": "magnetic ground state among collinear orders", "method": {"name": "r²SCAN", "program": "dft", "known_error": "On metals of V to Ni other than oxides and halides in our tests, it told rightly whether a magnet has a net moment or is an antiferromagnet in 82 of 96, made strong magnets' net moments 14% too large on average, and gave moments to 13 of 22 that have no magnetic order. Its competing phases and elements may have used any of our builds. Put on one zero, their energies agreed within 0.13 meV per atom in nine of ten, but about one magnetic run in fifty ended in another state."}, "notes": ["The moments are spins alone, and a site's is that within a sphere whose radius is about 0.4 of its atom's shortest bond.", "The values with spin–orbit coupling rest on a further run, with no atom moved and the spins started along c. All the others leave it out.", "Moments that are too large can reverse the polarisation's sign, as they do in iron.", "In our tests r²SCAN made most magnetic metals' net moments too large, a few by over half. A weak moment can be several times too large, and even a large one may not be real."], "caution": "Some of these results are doubtful; see the notes after them.", "structure": {"cell": {"a": 3.987, "c": 15.585}, "sites": [["Ni", "2a", 0, 0, 0], ["Pd", "8g", 0, 0.5, 0.1195], ["Au", "2b", 0, 0, 0.5], ["Au", "4e", 0, 0, 0.2505]], "relaxed_in": "r²SCAN", "starting_structure": "a calculated one from the Alexandria database"}, "values": {"magnetic_order": "ferromagnetic", "kind_of_order_is_decided_in_this_method": false, "net_moment_μB_per_formula_unit": 1.67, "magnetisation_T": 0.16, "site_moments_μB": {"Ni": 1.22, "Pd": 0.12}, "spin_polarisation_at_fermi_level_percent": -27, "with_spin_orbit": {"sizes_of_spin_moments_μB": {"Ni": 1.24, "Pd": 0.15}, "net_spin_moment_μB_per_formula_unit": 1.82}, "without_it_on_the_same_k_points": {"sizes_of_spin_moments_μB": {"Ni": 1.25, "Pd": 0.16}, "net_spin_moment_μB_per_formula_unit": 1.87}, "list_of_orders_from_another_structure_or_filling": [{"order": "spins opposed in half of the Ni–Ni pairs at 3.97 Å and half at 8.33 Å", "energy_meV_per_magnetic_atom": -34}, {"order": "parallel spins", "energy_meV_per_magnetic_atom": 0}, {"order": "spins opposed in all of the Ni–Ni pairs at 3.97 Å and half at 8.33 Å", "energy_meV_per_magnetic_atom": 2.0}, {"order": "spins opposed in none of the Ni–Ni pairs at 3.97 Å and all at 8.33 Å", "energy_meV_per_magnetic_atom": 9.3}]}, "ground_state": {"method": "r²SCAN", "program": "dft", "energy_above_hull_meV_per_atom": 38}, "notes_on_the_results": {"notes": ["By their coarse meshes of k-points, the list's energies can be several meV off.", "The polarisation is averaged over about 0.1 eV, and is negative since it favours the minority spin.", "The magnetic order is undecided, since an order that lay near or below parallel spins in rougher runs has no final run on this structure. The values are for the lowest that has one.", "This is the lowest state found from five collinear starts. The list's distances and energies, per Ni, are from rougher runs with fewer k-points, on the structure to which parallel spins first relaxed. With the two compared states relaxed and with the full k-points, the best other state lies 22 meV per Ni higher. The list leaves out the state without moments, which lies at +258.", "Parallel spins gain 65 meV per Ni by a distortion that changes the crystal's symmetry, to which an opposed order led.", "A distortion to a lower symmetry strains the crystal by up to 0.3% and shifts atoms by up to 0.02 Å, which is averaged out in the structure that is given.", "Another order, which lay 2.0 meV per Ni above parallel spins in the rougher runs, has no final run on this state's structure. So their lead may be smaller.", "The list is from before parallel spins gained 65 meV per Ni, so its differences hold much of that gain, and aren't couplings of the spins."]}}